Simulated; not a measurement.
{"material": "amorphous Be₀.₆Ti₀.₄O₁.₄ on GaN", "family": "amorphous insulators on GaN and silicon carbide", "design": {"channel": "GaN", "host": "Be", "guest": "Ti", "share": 0.4, "nitrogen": 0}, "what": "one periodic stack of amorphous Be₀.₆Ti₀.₄O₁.₄ and GaN(0001), with two interfaces", "formula": "Be33Ga120Ti22H18N120O86", "method": "Quenched from the melt with the learned potential PET-MAD, and partly relaxed in r²SCAN with the channel's inner planes held. The barriers use this stack's line-up, HSE06 edges for the channel, and dielectric-dependent PBE0 edges for the vibrating glass. The channel is two mirrored halves, whose backs are capped with hydrogen and face each other across a gap.", "check_against_measurements": {"summary": "Barriers for holes were compared with 18 photoemission values from three groups, mostly of simple oxides on GaN. A change of insulator within one group's values was 0.63 eV off, against 1.03 eV for predicting no change, but among the metal oxides alone it was hardly better than predicting no change. Barriers for electrons failed the same check (1.6 eV off, no better than no change), and oxynitrides, the interface's own dipole and the other properties are unchecked.", "properties": {"barrier for holes": {"bar": "missed, with an error in a change of 0.63 eV, where 0.5 was allowed and predicting no change gives 1.03", "least_change_taken_as_resolved": "0.65 eV"}}, "failed": {"barrier for electrons": "an error in a change of 1.63 eV, against a bar of 0.50 and 1.60 for predicting no change"}}, "known_limit": "Against 12 measured cases on GaN and SiC, ten of this method's conduction edges were within about 0.8 eV, as often high as low. MgO's was about 3 eV too low, and that of an oxide of Al and Ti 1.5 eV too high. So a change in the barrier for electrons between insulators was no better than predicting none.", "caveats": ["By our own rule, a cell is partly crystallised if its cations' strongest Bragg peak is over half a perfect crystal's. Glassy ones have 0.15 to 0.4 of it, and some lie between.", "The hybrid's gaps of these glasses can miss those of real films by about 2 eV either way. Silica's is 9.9 eV against a measured 8.9 (Afanas'ev and Stesmans, 2000), and MgO's barriers on GaN are 2.3 eV for holes and 0.1 for electrons, against a measured 1.2 and 2.8 (Supardan and colleagues, 2019)."], "quench_ps": 14.7, "partly_crystallised": false, "strongest_bragg_peak_of_the_cations": 0.158, "barriers_ev": {"electrons": 0.727, "holes": 1.382}, "r2scan_gap_at_one_k_point_ev": 2.071, "largest_force_left_ev_angstrom": 0.094, "structure_from_learned_potential": {"lattice_angstrom": [[9.567, 5.524, 0.0], [-9.567, 5.524, 0.0], [0.0, 0.0, 45.617]], "sites_fractional": [["Ga", 0.9984, 0.5037, 0.6144], ["Ga", 0.1723, 0.8418, 0.6139], ["Ga", 0.0029, 0.0036, 0.6152], ["Ga", 0.1667, 0.336, 0.6127], ["Ga", 0.3366, 0.6673, 0.6166], ["Ga", 0.3408, 0.171, 0.6157], ["Ga", 0.4978, 0.5011, 0.6145], ["Ga", 0.6711, 0.8403, 0.6165], ["Ga", 0.5041, 0.0061, 0.614], ["Ga", 0.6693, 0.3459, 0.6153], ["Ga", 0.8417, 0.6744, 0.616], ["Ga", 0.8328, 0.1697, 0.6134], ["N", 0.1697, 0.6698, 0.6028], ["N", 0.3385, 0.0054, 0.5999], ["N", 0.1715, 0.1701, 0.6019], ["N", 0.333, 0.5035, 0.6], ["N", 0.5011, 0.8344, 0.6015], ["N", 0.5018, 0.3381, 0.5997], ["N", 0.6702, 0.6712, 0.6033], ["N", 0.8374, 0.005, 0.6006], ["N", 0.6688, 0.1759, 0.6012], ["N", 0.8374, 0.5078, 0.6002], ["N", 0.0043, 0.8385, 0.6001], ["N", 0.9995, 0.337, 0.6003], ["Ga", 0.1675, 0.667, 0.5588], ["Ga", 0.3342, 0.0012, 0.5578], ["Ga", 0.1677, 0.1665, 0.5585], ["Ga", 0.3338, 0.501, 0.5578], ["Ga", 0.5, 0.8329, 0.5587], ["Ga", 0.5001, 0.3336, 0.5579], ["Ga", 0.6675, 0.6674, 0.5592], ["Ga", 0.8339, 0.0002, 0.5581], ["Ga", 0.6666, 0.1683, 0.5582], ["Ga", 0.8334, 0.5009, 0.558], ["Ga", 0.0002, 0.8336, 0.5579], ["Ga", 0.9996, 0.3338, 0.5577], ["N", 0.0, 0.5, 0.5441], ["N", 0.1667, 0.8333, 0.5441], ["N", 0.0, 0.0, 0.5441], ["N", 0.1667, 0.3333, 0.5441], ["N", 0.3333, 0.6667, 0.5441], ["N", 0.3333, 0.1667, 0.5441], ["N", 0.5, 0.5, 0.5441], ["N", 0.6667, 0.8333, 0.5441], ["N", 0.5, 0.0, 0.5441], ["N", 0.6667, 0.3333, 0.5441], ["N", 0.8333, 0.6667, 0.5441], ["N", 0.8333, 0.1667, 0.5441], ["Ga", 0.0, 0.5, 0.5012], ["Ga", 0.1667, 0.8333, 0.5012], ["Ga", 0.0, 0.0, 0.5012], ["Ga", 0.1667, 0.3333, 0.5012], ["Ga", 0.3333, 0.6667, 0.5012], ["Ga", 0.3333, 0.1667, 0.5012], ["Ga", 0.5, 0.5, 0.5012], ["Ga", 0.6667, 0.8333, 0.5012], ["Ga", 0.5, 0.0, 0.5012], ["Ga", 0.6667, 0.3333, 0.5012], ["Ga", 0.8333, 0.6667, 0.5012], ["Ga", 0.8333, 0.1667, 0.5012], ["N", 0.1667, 0.6667, 0.4872], ["N", 0.3333, 1.0, 0.4872], ["N", 0.1667, 0.1667, 0.4872], ["N", 0.3333, 0.5, 0.4872], ["N", 0.5, 0.8333, 0.4872], ["N", 0.5, 0.3333, 0.4872], ["N", 0.6667, 0.6667, 0.4872], ["N", 0.8333, 1.0, 0.4872], ["N", 0.6667, 0.1667, 0.4872], ["N", 0.8333, 0.5, 0.4872], ["N", 0.0, 0.8333, 0.4872], ["N", 1.0, 0.3333, 0.4872], ["Ga", 0.1667, 0.6667, 0.4443], ["Ga", 0.3333, 1.0, 0.4443], ["Ga", 0.1667, 0.1667, 0.4443], ["Ga", 0.3333, 0.5, 0.4443], ["Ga", 0.5, 0.8333, 0.4443], ["Ga", 0.5, 0.3333, 0.4443], ["Ga", 0.6667, 0.6667, 0.4443], ["Ga", 0.8333, 1.0, 0.4443], ["Ga", 0.6667, 0.1667, 0.4443], ["Ga", 0.8333, 0.5, 0.4443], ["Ga", 0.0, 0.8333, 0.4443], ["Ga", 1.0, 0.3333, 0.4443], ["N", 0.0, 0.5, 0.4302], ["N", 0.1667, 0.8333, 0.4302], ["N", 0.0, 0.0, 0.4302], ["N", 0.1667, 0.3333, 0.4302], ["N", 0.3333, 0.6667, 0.4302], ["N", 0.3333, 0.1667, 0.4302], ["N", 0.5, 0.5, 0.4302], ["N", 0.6667, 0.8333, 0.4302], ["N", 0.5, 0.0, 0.4302], ["N", 0.6667, 0.3333, 0.4302], ["N", 0.8333, 0.6667, 0.4302], ["N", 0.8333, 0.1667, 0.4302], ["Ga", 0.0, 0.5, 0.3873], ["Ga", 0.1667, 0.8333, 0.3873], ["Ga", 0.0, 0.0, 0.3873], ["Ga", 0.1667, 0.3333, 0.3873], ["Ga", 0.3333, 0.6667, 0.3873], ["Ga", 0.3333, 0.1667, 0.3873], ["Ga", 0.5, 0.5, 0.3873], ["Ga", 0.6667, 0.8333, 0.3873], ["Ga", 0.5, 0.0, 0.3873], ["Ga", 0.6667, 0.3333, 0.3873], ["Ga", 0.8333, 0.6667, 0.3873], ["Ga", 0.8333, 0.1667, 0.3873], ["N", 0.1667, 0.6667, 0.3733], ["N", 0.3333, 1.0, 0.3733], ["N", 0.1667, 0.1667, 0.3733], ["N", 0.3333, 0.5, 0.3733], ["N", 0.5, 0.8333, 0.3733], ["N", 0.5, 0.3333, 0.3733], ["N", 0.6667, 0.6667, 0.3733], ["N", 0.8333, 1.0, 0.3733], ["N", 0.6667, 0.1667, 0.3733], ["N", 0.8333, 0.5, 0.3733], ["N", 0.0, 0.8333, 0.3733], ["N", 1.0, 0.3333, 0.3733], ["H", 0.3333, 1.0, 0.3509], ["H", 0.1667, 0.1667, 0.3509], ["H", 0.3333, 0.5, 0.3509], ["H", 0.5, 0.8333, 0.3509], ["H", 0.6667, 0.6667, 0.3509], ["H", 0.6667, 0.1667, 0.3509], ["H", 0.8333, 0.5, 0.3509], ["H", 0.0, 0.8333, 0.3509], ["H", 1.0, 0.3333, 0.3509], ["Ga", 0.9941, 0.4922, 0.9984], ["Ga", 0.1609, 0.8292, 0.0025], ["Ga", 0.9925, 0.9966, 0.0009], ["Ga", 0.1737, 0.3334, 0.9998], ["Ga", 0.3326, 0.6636, 0.9989], ["Ga", 0.3296, 0.1616, 0.0006], ["Ga", 0.4994, 0.5024, 0.998], ["Ga", 0.6588, 0.833, 0.0031], ["Ga", 0.4923, 0.9899, 0.9989], ["Ga", 0.6631, 0.3299, 0.9982], ["Ga", 0.8283, 0.6613, 0.0033], ["Ga", 0.8277, 0.1596, 0.998], ["N", 0.1615, 0.6597, 0.0125], ["N", 0.3303, 0.997, 0.015], ["N", 0.1629, 0.162, 0.0139], ["N", 0.3346, 0.5008, 0.0147], ["N", 0.4899, 0.8284, 0.0162], ["N", 0.4974, 0.333, 0.0124], ["N", 0.6628, 0.6665, 0.0148], ["N", 0.829, 0.9995, 0.015], ["N", 0.6608, 0.1612, 0.0121], ["N", 0.8294, 0.4926, 0.0143], ["N", 0.9951, 0.8304, 0.0155], ["N", 1.0, 0.3269, 0.0122], ["Ga", 0.1665, 0.6651, 0.0562], ["Ga", 0.3339, 0.0, 0.0572], ["Ga", 0.1664, 0.1663, 0.0568], ["Ga", 0.3342, 0.5008, 0.0568], ["Ga", 0.4979, 0.8328, 0.0577], ["Ga", 0.5002, 0.334, 0.056], ["Ga", 0.6654, 0.6663, 0.0573], ["Ga", 0.8332, 0.0008, 0.0573], ["Ga", 0.6658, 0.1656, 0.0558], ["Ga", 0.8331, 0.4982, 0.0569], ["Ga", 0.9996, 0.8335, 0.0577], ["Ga", 0.0001, 0.3321, 0.0558], ["N", 0.0, 0.5, 0.071], ["N", 0.1667, 0.8333, 0.071], ["N", 0.0, 0.0, 0.071], ["N", 0.1667, 0.3333, 0.071], ["N", 0.3333, 0.6667, 0.071], ["N", 0.3333, 0.1667, 0.071], ["N", 0.5, 0.5, 0.071], ["N", 0.6667, 0.8333, 0.071], ["N", 0.5, 0.0, 0.071], ["N", 0.6667, 0.3333, 0.071], ["N", 0.8333, 0.6667, 0.071], ["N", 0.8333, 0.1667, 0.071], ["Ga", 0.0, 0.5, 0.1139], ["Ga", 0.1667, 0.8333, 0.1139], ["Ga", 0.0, 0.0, 0.1139], ["Ga", 0.1667, 0.3333, 0.1139], ["Ga", 0.3333, 0.6667, 0.1139], ["Ga", 0.3333, 0.1667, 0.1139], ["Ga", 0.5, 0.5, 0.1139], ["Ga", 0.6667, 0.8333, 0.1139], ["Ga", 0.5, 0.0, 0.1139], ["Ga", 0.6667, 0.3333, 0.1139], ["Ga", 0.8333, 0.6667, 0.1139], ["Ga", 0.8333, 0.1667, 0.1139], ["N", 0.1667, 0.6667, 0.1279], ["N", 0.3333, 1.0, 0.1279], ["N", 0.1667, 0.1667, 0.1279], ["N", 0.3333, 0.5, 0.1279], ["N", 0.5, 0.8333, 0.1279], ["N", 0.5, 0.3333, 0.1279], ["N", 0.6667, 0.6667, 0.1279], ["N", 0.8333, 1.0, 0.1279], ["N", 0.6667, 0.1667, 0.1279], ["N", 0.8333, 0.5, 0.1279], ["N", 0.0, 0.8333, 0.1279], ["N", 1.0, 0.3333, 0.1279], ["Ga", 0.1667, 0.6667, 0.1708], ["Ga", 0.3333, 1.0, 0.1708], ["Ga", 0.1667, 0.1667, 0.1708], ["Ga", 0.3333, 0.5, 0.1708], ["Ga", 0.5, 0.8333, 0.1708], ["Ga", 0.5, 0.3333, 0.1708], ["Ga", 0.6667, 0.6667, 0.1708], ["Ga", 0.8333, 1.0, 0.1708], ["Ga", 0.6667, 0.1667, 0.1708], ["Ga", 0.8333, 0.5, 0.1708], ["Ga", 0.0, 0.8333, 0.1708], ["Ga", 1.0, 0.3333, 0.1708], ["N", 0.0, 0.5, 0.1848], ["N", 0.1667, 0.8333, 0.1848], ["N", 0.0, 0.0, 0.1848], ["N", 0.1667, 0.3333, 0.1848], ["N", 0.3333, 0.6667, 0.1848], ["N", 0.3333, 0.1667, 0.1848], ["N", 0.5, 0.5, 0.1848], ["N", 0.6667, 0.8333, 0.1848], ["N", 0.5, 0.0, 0.1848], ["N", 0.6667, 0.3333, 0.1848], ["N", 0.8333, 0.6667, 0.1848], ["N", 0.8333, 0.1667, 0.1848], ["Ga", 0.0, 0.5, 0.2277], ["Ga", 0.1667, 0.8333, 0.2277], ["Ga", 0.0, 0.0, 0.2277], ["Ga", 0.1667, 0.3333, 0.2277], ["Ga", 0.3333, 0.6667, 0.2277], ["Ga", 0.3333, 0.1667, 0.2277], ["Ga", 0.5, 0.5, 0.2277], ["Ga", 0.6667, 0.8333, 0.2277], ["Ga", 0.5, 0.0, 0.2277], ["Ga", 0.6667, 0.3333, 0.2277], ["Ga", 0.8333, 0.6667, 0.2277], ["Ga", 0.8333, 0.1667, 0.2277], ["N", 0.1667, 0.6667, 0.2418], ["N", 0.3333, 1.0, 0.2418], ["N", 0.1667, 0.1667, 0.2418], ["N", 0.3333, 0.5, 0.2418], ["N", 0.5, 0.8333, 0.2418], ["N", 0.5, 0.3333, 0.2418], ["N", 0.6667, 0.6667, 0.2418], ["N", 0.8333, 1.0, 0.2418], ["N", 0.6667, 0.1667, 0.2418], ["N", 0.8333, 0.5, 0.2418], ["N", 0.0, 0.8333, 0.2418], ["N", 1.0, 0.3333, 0.2418], ["H", 0.3333, 1.0, 0.2641], ["H", 0.1667, 0.1667, 0.2641], ["H", 0.3333, 0.5, 0.2641], ["H", 0.5, 0.8333, 0.2641], ["H", 0.6667, 0.6667, 0.2641], ["H", 0.6667, 0.1667, 0.2641], ["H", 0.8333, 0.5, 0.2641], ["H", 0.0, 0.8333, 0.2641], ["H", 1.0, 0.3333, 0.2641], ["O", 0.0586, 0.7613, 0.8581], ["Be", 0.5974, 0.9278, 0.7221], ["O", 0.8246, 0.7887, 0.8731], ["Ti", 0.0379, 0.8578, 0.6755], ["O", 0.4277, 0.8879, 0.8289], ["O", 0.2792, 0.0406, 0.7051], ["Be", 0.1368, 0.4082, 0.897], ["Be", 0.1865, 0.0788, 0.7259], ["O", 0.3045, 0.465, 0.9131], ["O", 0.366, 0.6621, 0.9588], ["O", 0.6656, 0.3601, 0.8031], ["O", 0.2326, 0.6205, 0.726], ["O", 0.5092, 0.7664, 0.7953], ["O", 0.8251, 0.1755, 0.6548], ["O", 0.9667, 0.4524, 0.9586], ["Ti", 0.9777, 0.828, 0.9466], ["Be", 0.6666, 0.0231, 0.6663], ["O", 0.1521, 0.8563, 0.9622], ["Be", 0.8045, 0.9174, 0.8731], ["Be", 0.3064, 0.9749, 0.9558], ["O", 0.2142, 0.052, 0.7618], ["Be", 0.9812, 0.8347, 0.8779], ["Ti", 0.4539, 0.4559, 0.812], ["O", 0.3976, 0.1944, 0.6541], ["Be", 0.6862, 0.6215, 0.9443], ["O", 0.9597, 0.0681, 0.7713], ["O", 0.253, 0.8492, 0.7499], ["O", 0.8281, 0.6602, 0.9631], ["O", 0.3412, 0.032, 0.8553], ["O", 0.708, 0.5469, 0.9134], ["O", 0.3911, 0.6671, 0.861], ["O", 0.2597, 0.3602, 0.9629], ["O", 0.1415, 0.4095, 0.7569], ["O", 0.1792, 0.3355, 0.8674], ["O", 0.1886, 0.1083, 0.8172], ["Be", 0.6887, 0.0291, 0.8446], ["O", 0.3289, 0.5156, 0.8089], ["Be", 0.9654, 0.6229, 0.719], ["Ti", 0.1776, 0.1816, 0.7749], ["Ti", 0.1316, 0.4539, 0.7946], ["O", 0.0747, 0.763, 0.7056], ["Be", 0.7379, 0.2759, 0.868], ["Ti", 0.7233, 0.9233, 0.9312], ["Be", 0.719, 0.6835, 0.896], ["O", 0.7827, 0.8161, 0.7075], ["Ti", 0.5192, 0.2416, 0.7794], ["O", 0.4454, 0.4574, 0.6533], ["O", 0.1407, 0.1479, 0.9159], ["Ti", 0.8956, 0.8974, 0.7431], ["Be", 0.7347, 0.532, 0.7916], ["O", 0.4254, 0.9394, 0.96], ["Ti", 0.0326, 0.6996, 0.7791], ["O", 0.5118, 0.0013, 0.6545], ["O", 0.7054, 0.7898, 0.7579], ["O", 0.7037, 0.0109, 0.6991], ["Be", 0.5113, 0.3592, 0.6631], ["O", 0.4479, 0.4135, 0.8494], ["Ti", 0.662, 0.446, 0.7254], ["Be", 0.3703, 0.5263, 0.9469], ["Be", 0.4701, 0.8222, 0.9481], ["O", 0.8956, 0.5779, 0.8039], ["Be", 0.2387, 0.8778, 0.7158], ["O", 0.6312, 0.1275, 0.8552], ["O", 0.8467, 0.4074, 0.8497], ["O", 0.0366, 0.3663, 0.7083], ["Be", 0.6194, 0.7218, 0.7851], ["O", 0.0096, 0.2897, 0.9149], ["Ti", 0.3488, 0.7002, 0.8236], ["Ti", 0.1769, 0.9467, 0.839], ["Be", 0.4427, 0.4467, 0.7057], ["O", 0.6743, 0.4144, 0.653], ["Be", 0.8281, 0.5207, 0.6675], ["Be", 0.1809, 0.358, 0.7235], ["Ti", 0.5426, 0.9521, 0.7891], ["O", 0.0723, 0.003, 0.8636], ["O", 0.8134, 0.1526, 0.9563], ["O", 0.6851, 0.8882, 0.6549], ["Be", 0.001, 0.1443, 0.9121], ["O", 0.0075, 0.5691, 0.7473], ["O", 0.1479, 0.3536, 0.6534], ["Ti", 0.9074, 0.1586, 0.8009], ["O", 0.4358, 0.0533, 0.7877], ["Be", 0.5445, 0.7813, 0.881], ["Be", 0.8291, 0.4102, 0.8144], ["Ti", 0.9838, 0.3322, 0.6704], ["Ti", 0.8749, 0.3105, 0.9345], ["Be", 0.3113, 0.4659, 0.6652], ["O", 0.3459, 0.8468, 0.6956], ["O", 0.2046, 0.8819, 0.6538], ["O", 0.9607, 0.9755, 0.961], ["O", 0.0101, 0.9815, 0.6548], ["Ti", 0.292, 0.2516, 0.9348], ["O", 0.7341, 0.5271, 0.7578], ["O", 0.6668, 0.3312, 0.9574], ["O", 0.7428, 0.7719, 0.9283], ["O", 0.0883, 0.5221, 0.8892], ["O", 0.6275, 0.5969, 0.8009], ["O", 0.3111, 0.4599, 0.7009], ["Ti", 0.3594, 0.6878, 0.697], ["O", 0.1127, 0.2731, 0.8063], ["O", 0.9252, 0.3392, 0.7988], ["Be", 0.3594, 0.9291, 0.6674], ["O", 0.3345, 0.6268, 0.6572], ["O", 0.7431, 0.3014, 0.9026], ["Ti", 0.0254, 0.5719, 0.8596], ["O", 0.1638, 0.8571, 0.8017], ["O", 0.2221, 0.6537, 0.7844], ["O", 0.4471, 0.2978, 0.9114], ["O", 0.9554, 0.4714, 0.6555], ["O", 0.5256, 0.763, 0.7155], ["O", 0.5486, 0.851, 0.9143], ["O", 0.4761, 0.3276, 0.6983], ["O", 0.8263, 0.5172, 0.7026], ["O", 0.1987, 0.2315, 0.7348], ["Ti", 0.6295, 0.3647, 0.921], ["O", 0.5623, 0.6418, 0.8876], ["Ti", 0.1079, 0.1715, 0.8461], ["Be", 0.2697, 0.9538, 0.7752], ["O", 0.9169, 0.1078, 0.839], ["O", 0.6635, 0.898, 0.8608], ["Be", 0.2508, 0.7118, 0.7529], ["O", 0.1433, 0.5699, 0.8318], ["O", 0.5274, 0.5381, 0.9576], ["O", 0.5742, 0.5558, 0.7209], ["O", 0.0309, 0.9769, 0.7152], ["O", 0.7109, 0.0527, 0.8081], ["O", 0.859, 0.0244, 0.9013], ["Be", 0.6405, 0.7174, 0.7259], ["Be", 0.3762, 0.1718, 0.6877], ["O", 0.5784, 0.9721, 0.7523], ["O", 0.9548, 0.7872, 0.7608], ["O", 0.3923, 0.3121, 0.7841], ["Be", 0.4722, 0.0276, 0.8487], ["O", 0.8985, 0.6875, 0.6557], ["O", 0.0154, 0.8282, 0.9107], ["Ti", 0.3932, 0.5058, 0.8767], ["Be", 0.7409, 0.8992, 0.6865], ["Be", 0.083, 0.487, 0.7345], ["O", 0.3223, 0.1274, 0.9597], ["O", 0.6284, 0.8813, 0.9663], ["O", 0.579, 0.2634, 0.7436]]}, "structure_after_r2scan": {"lattice_angstrom": [[9.567, 5.524, 0.0], [-9.567, 5.524, 0.0], [0.0, 0.0, 45.617]], "sites_fractional": [["Ga", 0.9992, 0.5031, 0.6146], ["Ga", 0.1728, 0.8414, 0.6142], ["Ga", 0.0033, 0.0025, 0.6153], ["Ga", 0.1672, 0.3352, 0.6128], ["Ga", 0.3371, 0.6666, 0.6166], ["Ga", 0.3414, 0.1705, 0.6156], ["Ga", 0.4988, 0.5008, 0.6148], ["Ga", 0.6715, 0.8397, 0.6164], ["Ga", 0.5046, 0.0054, 0.6143], ["Ga", 0.6701, 0.3454, 0.6154], ["Ga", 0.8428, 0.6741, 0.6163], ["Ga", 0.8334, 0.169, 0.6137], ["N", 0.1703, 0.6695, 0.6029], ["N", 0.3391, 0.005, 0.6001], ["N", 0.1718, 0.1695, 0.6019], ["N", 0.3338, 0.5028, 0.6002], ["N", 0.5015, 0.8339, 0.6016], ["N", 0.5027, 0.338, 0.5998], ["N", 0.6711, 0.6707, 0.6034], ["N", 0.8381, 0.0046, 0.6007], ["N", 0.6695, 0.1754, 0.6014], ["N", 0.8381, 0.5074, 0.6003], ["N", 0.0052, 0.8378, 0.6003], ["N", 0.0003, 0.3366, 0.6004], ["Ga", 0.1676, 0.667, 0.5589], ["Ga", 0.3343, 0.0011, 0.5579], ["Ga", 0.1677, 0.1664, 0.5585], ["Ga", 0.3338, 0.5009, 0.5578], ["Ga", 0.5, 0.8329, 0.5587], ["Ga", 0.5003, 0.3337, 0.558], ["Ga", 0.6677, 0.6673, 0.5593], ["Ga", 0.8341, 0.0003, 0.5582], ["Ga", 0.6667, 0.1683, 0.5583], ["Ga", 0.8336, 0.501, 0.5581], ["Ga", 0.0003, 0.8335, 0.5581], ["Ga", 0.9997, 0.3337, 0.5578], ["N", 0.0, 0.5, 0.5441], ["N", 0.1667, 0.8333, 0.5441], ["N", 0.0, 0.0, 0.5441], ["N", 0.1667, 0.3333, 0.5441], ["N", 0.3333, 0.6667, 0.5441], ["N", 0.3333, 0.1667, 0.5441], ["N", 0.5, 0.5, 0.5441], ["N", 0.6667, 0.8333, 0.5441], ["N", 0.5, 0.0, 0.5441], ["N", 0.6667, 0.3333, 0.5441], ["N", 0.8333, 0.6667, 0.5441], ["N", 0.8333, 0.1667, 0.5441], ["Ga", 0.0, 0.5, 0.5012], ["Ga", 0.1667, 0.8333, 0.5012], ["Ga", 0.0, 0.0, 0.5012], ["Ga", 0.1667, 0.3333, 0.5012], ["Ga", 0.3333, 0.6667, 0.5012], ["Ga", 0.3333, 0.1667, 0.5012], ["Ga", 0.5, 0.5, 0.5012], ["Ga", 0.6667, 0.8333, 0.5012], ["Ga", 0.5, 0.0, 0.5012], ["Ga", 0.6667, 0.3333, 0.5012], ["Ga", 0.8333, 0.6667, 0.5012], ["Ga", 0.8333, 0.1667, 0.5012], ["N", 0.1667, 0.6667, 0.4872], ["N", 0.3333, 1.0, 0.4872], ["N", 0.1667, 0.1667, 0.4872], ["N", 0.3333, 0.5, 0.4872], ["N", 0.5, 0.8333, 0.4872], ["N", 0.5, 0.3333, 0.4872], ["N", 0.6667, 0.6667, 0.4872], ["N", 0.8333, 1.0, 0.4872], ["N", 0.6667, 0.1667, 0.4872], ["N", 0.8333, 0.5, 0.4872], ["N", 0.0, 0.8333, 0.4872], ["N", 1.0, 0.3333, 0.4872], ["Ga", 0.1667, 0.6667, 0.4443], ["Ga", 0.3333, 1.0, 0.4443], ["Ga", 0.1667, 0.1667, 0.4443], ["Ga", 0.3333, 0.5, 0.4443], ["Ga", 0.5, 0.8333, 0.4443], ["Ga", 0.5, 0.3333, 0.4443], ["Ga", 0.6667, 0.6667, 0.4443], ["Ga", 0.8333, 1.0, 0.4443], ["Ga", 0.6667, 0.1667, 0.4443], ["Ga", 0.8333, 0.5, 0.4443], ["Ga", 0.0, 0.8333, 0.4443], ["Ga", 1.0, 0.3333, 0.4443], ["N", 0.0, 0.5, 0.4302], ["N", 0.1667, 0.8333, 0.4302], ["N", 0.0, 0.0, 0.4302], ["N", 0.1667, 0.3333, 0.4302], ["N", 0.3333, 0.6667, 0.4302], ["N", 0.3333, 0.1667, 0.4302], ["N", 0.5, 0.5, 0.4302], ["N", 0.6667, 0.8333, 0.4302], ["N", 0.5, 0.0, 0.4302], ["N", 0.6667, 0.3333, 0.4302], ["N", 0.8333, 0.6667, 0.4302], ["N", 0.8333, 0.1667, 0.4302], ["Ga", 0.0, 0.5, 0.3873], ["Ga", 0.1667, 0.8333, 0.3873], ["Ga", 0.0, 0.0, 0.3873], ["Ga", 0.1667, 0.3333, 0.3873], ["Ga", 0.3333, 0.6667, 0.3873], ["Ga", 0.3333, 0.1667, 0.3873], ["Ga", 0.5, 0.5, 0.3873], ["Ga", 0.6667, 0.8333, 0.3873], ["Ga", 0.5, 0.0, 0.3873], ["Ga", 0.6667, 0.3333, 0.3873], ["Ga", 0.8333, 0.6667, 0.3873], ["Ga", 0.8333, 0.1667, 0.3873], ["N", 0.1667, 0.6667, 0.3733], ["N", 0.3333, 1.0, 0.3733], ["N", 0.1667, 0.1667, 0.3733], ["N", 0.3333, 0.5, 0.3733], ["N", 0.5, 0.8333, 0.3733], ["N", 0.5, 0.3333, 0.3733], ["N", 0.6667, 0.6667, 0.3733], ["N", 0.8333, 1.0, 0.3733], ["N", 0.6667, 0.1667, 0.3733], ["N", 0.8333, 0.5, 0.3733], ["N", 0.0, 0.8333, 0.3733], ["N", 1.0, 0.3333, 0.3733], ["H", 0.3333, 1.0, 0.3509], ["H", 0.1667, 0.1667, 0.3509], ["H", 0.3333, 0.5, 0.3509], ["H", 0.5, 0.8333, 0.3509], ["H", 0.6667, 0.6667, 0.3509], ["H", 0.6667, 0.1667, 0.3509], ["H", 0.8333, 0.5, 0.3509], ["H", 0.0, 0.8333, 0.3509], ["H", 1.0, 0.3333, 0.3509], ["Ga", 0.9945, 0.4914, 0.9983], ["Ga", 0.1609, 0.8287, 0.0025], ["Ga", 0.9926, 0.9961, 0.0007], ["Ga", 0.1748, 0.333, 0.9998], ["Ga", 0.3333, 0.663, 0.9988], ["Ga", 0.3305, 0.1614, 0.0006], ["Ga", 0.5004, 0.502, 0.9979], ["Ga", 0.6598, 0.8331, 0.0031], ["Ga", 0.4927, 0.9895, 0.999], ["Ga", 0.6632, 0.3295, 0.9984], ["Ga", 0.8288, 0.6607, 0.0032], ["Ga", 0.8285, 0.16, 0.9981], ["N", 0.1621, 0.6594, 0.0123], ["N", 0.3308, 0.9964, 0.0149], ["N", 0.1634, 0.1613, 0.0137], ["N", 0.3356, 0.5005, 0.0146], ["N", 0.4908, 0.8283, 0.016], ["N", 0.4978, 0.3326, 0.0125], ["N", 0.6635, 0.6663, 0.0146], ["N", 0.8297, 0.9995, 0.0149], ["N", 0.6614, 0.1609, 0.0121], ["N", 0.8302, 0.4923, 0.0142], ["N", 0.9953, 0.8302, 0.0154], ["N", 0.0007, 0.3268, 0.0122], ["Ga", 0.1665, 0.6649, 0.0562], ["Ga", 0.3339, 1.0, 0.0572], ["Ga", 0.1663, 0.1662, 0.0567], ["Ga", 0.3343, 0.5008, 0.0568], ["Ga", 0.4979, 0.8328, 0.0576], ["Ga", 0.5001, 0.334, 0.0561], ["Ga", 0.6654, 0.6663, 0.0572], ["Ga", 0.8332, 0.0008, 0.0572], ["Ga", 0.6657, 0.1655, 0.0558], ["Ga", 0.8331, 0.4982, 0.0569], ["Ga", 0.9995, 0.8336, 0.0576], ["Ga", 0.0002, 0.3321, 0.0558], ["N", 0.0, 0.5, 0.071], ["N", 0.1667, 0.8333, 0.071], ["N", 0.0, 0.0, 0.071], ["N", 0.1667, 0.3333, 0.071], ["N", 0.3333, 0.6667, 0.071], ["N", 0.3333, 0.1667, 0.071], ["N", 0.5, 0.5, 0.071], ["N", 0.6667, 0.8333, 0.071], ["N", 0.5, 0.0, 0.071], ["N", 0.6667, 0.3333, 0.071], ["N", 0.8333, 0.6667, 0.071], ["N", 0.8333, 0.1667, 0.071], ["Ga", 0.0, 0.5, 0.1139], ["Ga", 0.1667, 0.8333, 0.1139], ["Ga", 0.0, 0.0, 0.1139], ["Ga", 0.1667, 0.3333, 0.1139], ["Ga", 0.3333, 0.6667, 0.1139], ["Ga", 0.3333, 0.1667, 0.1139], ["Ga", 0.5, 0.5, 0.1139], ["Ga", 0.6667, 0.8333, 0.1139], ["Ga", 0.5, 0.0, 0.1139], ["Ga", 0.6667, 0.3333, 0.1139], ["Ga", 0.8333, 0.6667, 0.1139], ["Ga", 0.8333, 0.1667, 0.1139], ["N", 0.1667, 0.6667, 0.1279], ["N", 0.3333, 1.0, 0.1279], ["N", 0.1667, 0.1667, 0.1279], ["N", 0.3333, 0.5, 0.1279], ["N", 0.5, 0.8333, 0.1279], ["N", 0.5, 0.3333, 0.1279], ["N", 0.6667, 0.6667, 0.1279], ["N", 0.8333, 1.0, 0.1279], ["N", 0.6667, 0.1667, 0.1279], ["N", 0.8333, 0.5, 0.1279], ["N", 0.0, 0.8333, 0.1279], ["N", 1.0, 0.3333, 0.1279], ["Ga", 0.1667, 0.6667, 0.1708], ["Ga", 0.3333, 1.0, 0.1708], ["Ga", 0.1667, 0.1667, 0.1708], ["Ga", 0.3333, 0.5, 0.1708], ["Ga", 0.5, 0.8333, 0.1708], ["Ga", 0.5, 0.3333, 0.1708], ["Ga", 0.6667, 0.6667, 0.1708], ["Ga", 0.8333, 1.0, 0.1708], ["Ga", 0.6667, 0.1667, 0.1708], ["Ga", 0.8333, 0.5, 0.1708], ["Ga", 0.0, 0.8333, 0.1708], ["Ga", 1.0, 0.3333, 0.1708], ["N", 0.0, 0.5, 0.1848], ["N", 0.1667, 0.8333, 0.1848], ["N", 0.0, 0.0, 0.1848], ["N", 0.1667, 0.3333, 0.1848], ["N", 0.3333, 0.6667, 0.1848], ["N", 0.3333, 0.1667, 0.1848], ["N", 0.5, 0.5, 0.1848], ["N", 0.6667, 0.8333, 0.1848], ["N", 0.5, 0.0, 0.1848], ["N", 0.6667, 0.3333, 0.1848], ["N", 0.8333, 0.6667, 0.1848], ["N", 0.8333, 0.1667, 0.1848], ["Ga", 0.0, 0.5, 0.2277], ["Ga", 0.1667, 0.8333, 0.2277], ["Ga", 0.0, 0.0, 0.2277], ["Ga", 0.1667, 0.3333, 0.2277], ["Ga", 0.3333, 0.6667, 0.2277], ["Ga", 0.3333, 0.1667, 0.2277], ["Ga", 0.5, 0.5, 0.2277], ["Ga", 0.6667, 0.8333, 0.2277], ["Ga", 0.5, 0.0, 0.2277], ["Ga", 0.6667, 0.3333, 0.2277], ["Ga", 0.8333, 0.6667, 0.2277], ["Ga", 0.8333, 0.1667, 0.2277], ["N", 0.1667, 0.6667, 0.2418], ["N", 0.3333, 1.0, 0.2418], ["N", 0.1667, 0.1667, 0.2418], ["N", 0.3333, 0.5, 0.2418], ["N", 0.5, 0.8333, 0.2418], ["N", 0.5, 0.3333, 0.2418], ["N", 0.6667, 0.6667, 0.2418], ["N", 0.8333, 1.0, 0.2418], ["N", 0.6667, 0.1667, 0.2418], ["N", 0.8333, 0.5, 0.2418], ["N", 0.0, 0.8333, 0.2418], ["N", 1.0, 0.3333, 0.2418], ["H", 0.3333, 1.0, 0.2641], ["H", 0.1667, 0.1667, 0.2641], ["H", 0.3333, 0.5, 0.2641], ["H", 0.5, 0.8333, 0.2641], ["H", 0.6667, 0.6667, 0.2641], ["H", 0.6667, 0.1667, 0.2641], ["H", 0.8333, 0.5, 0.2641], ["H", 0.0, 0.8333, 0.2641], ["H", 1.0, 0.3333, 0.2641], ["O", 0.0628, 0.7582, 0.8582], ["Be", 0.5968, 0.9239, 0.7219], ["O", 0.8274, 0.7832, 0.8727], ["Ti", 0.0403, 0.8587, 0.6761], ["O", 0.4307, 0.8848, 0.8289], ["O", 0.2793, 0.0378, 0.7051], ["Be", 0.1391, 0.4034, 0.8967], ["Be", 0.1861, 0.0747, 0.7261], ["O", 0.3058, 0.4623, 0.913], ["O", 0.3671, 0.66, 0.9587], ["O", 0.6685, 0.3557, 0.8031], ["O", 0.2334, 0.6181, 0.7261], ["O", 0.5138, 0.7635, 0.7957], ["O", 0.8263, 0.1738, 0.655], ["O", 0.9682, 0.4507, 0.9584], ["Ti", 0.9777, 0.8264, 0.9462], ["Be", 0.6668, 0.021, 0.6665], ["O", 0.152, 0.8558, 0.9623], ["Be", 0.8078, 0.912, 0.8731], ["Be", 0.3071, 0.9729, 0.9558], ["O", 0.2151, 0.0487, 0.7617], ["Be", 0.984, 0.8301, 0.8776], ["Ti", 0.4558, 0.4526, 0.8118], ["O", 0.3969, 0.1935, 0.6541], ["Be", 0.6871, 0.6177, 0.9441], ["O", 0.9619, 0.0647, 0.7712], ["O", 0.2535, 0.8458, 0.7502], ["O", 0.8289, 0.6592, 0.9631], ["O", 0.3457, 0.0303, 0.8555], ["O", 0.7107, 0.5435, 0.9134], ["O", 0.3931, 0.664, 0.8609], ["O", 0.2603, 0.358, 0.9628], ["O", 0.1413, 0.4072, 0.7569], ["O", 0.1811, 0.3325, 0.8672], ["O", 0.1913, 0.1052, 0.8172], ["Be", 0.692, 0.0238, 0.8445], ["O", 0.331, 0.5122, 0.8086], ["Be", 0.9663, 0.6202, 0.7192], ["Ti", 0.1799, 0.1794, 0.7747], ["Ti", 0.134, 0.4512, 0.7947], ["O", 0.076, 0.7597, 0.7057], ["Be", 0.7421, 0.2716, 0.8683], ["Ti", 0.7235, 0.9184, 0.9309], ["Be", 0.7213, 0.679, 0.8957], ["O", 0.7822, 0.8137, 0.7075], ["Ti", 0.5221, 0.2385, 0.7791], ["O", 0.4468, 0.457, 0.6537], ["O", 0.144, 0.1449, 0.916], ["Ti", 0.8956, 0.8952, 0.7431], ["Be", 0.7366, 0.5271, 0.7918], ["O", 0.4262, 0.9371, 0.96], ["Ti", 0.0334, 0.6974, 0.779], ["O", 0.5127, 0.0002, 0.6548], ["O", 0.7072, 0.7866, 0.7581], ["O", 0.7044, 0.0086, 0.6993], ["Be", 0.5113, 0.3572, 0.663], ["O", 0.448, 0.4089, 0.8492], ["Ti", 0.6623, 0.4425, 0.7254], ["Be", 0.3712, 0.5243, 0.9468], ["Be", 0.4711, 0.8202, 0.948], ["O", 0.8971, 0.5745, 0.804], ["Be", 0.2394, 0.8741, 0.7159], ["O", 0.6359, 0.1227, 0.8554], ["O", 0.8502, 0.4033, 0.8498], ["O", 0.0376, 0.3636, 0.7085], ["Be", 0.623, 0.7184, 0.7854], ["O", 0.0119, 0.2849, 0.9147], ["Ti", 0.3515, 0.6969, 0.8233], ["Ti", 0.1811, 0.9443, 0.8391], ["Be", 0.4444, 0.4451, 0.7055], ["O", 0.6744, 0.4129, 0.6533], ["Be", 0.8272, 0.5213, 0.6678], ["Be", 0.1815, 0.3555, 0.7233], ["Ti", 0.5435, 0.9477, 0.7889], ["O", 0.0739, 0.9988, 0.8632], ["O", 0.815, 0.1525, 0.9566], ["O", 0.6844, 0.8857, 0.6549], ["Be", 0.003, 0.1392, 0.9125], ["O", 0.0087, 0.5668, 0.7474], ["O", 0.1488, 0.352, 0.6536], ["Ti", 0.9086, 0.1553, 0.8006], ["O", 0.4377, 0.0504, 0.7878], ["Be", 0.5458, 0.7766, 0.8806], ["Be", 0.8313, 0.4066, 0.8146], ["Ti", 0.9847, 0.3308, 0.6704], ["Ti", 0.8791, 0.3085, 0.9344], ["Be", 0.3118, 0.4642, 0.6654], ["O", 0.3486, 0.8461, 0.6961], ["O", 0.206, 0.8804, 0.6542], ["O", 0.9597, 0.9733, 0.9607], ["O", 0.0101, 0.9791, 0.6549], ["Ti", 0.2951, 0.2507, 0.9348], ["O", 0.7362, 0.5219, 0.7579], ["O", 0.6653, 0.3306, 0.9577], ["O", 0.7438, 0.7674, 0.9277], ["O", 0.0906, 0.5182, 0.8892], ["O", 0.6304, 0.5931, 0.801], ["O", 0.3123, 0.4578, 0.701], ["Ti", 0.3599, 0.6853, 0.697], ["O", 0.1155, 0.27, 0.8058], ["O", 0.927, 0.3355, 0.7991], ["Be", 0.3605, 0.9267, 0.6676], ["O", 0.3341, 0.6251, 0.6574], ["O", 0.7463, 0.2981, 0.9027], ["Ti", 0.0281, 0.568, 0.8596], ["O", 0.1654, 0.8543, 0.8018], ["O", 0.2265, 0.652, 0.7845], ["O", 0.4499, 0.2974, 0.9112], ["O", 0.9578, 0.4701, 0.6556], ["O", 0.526, 0.7595, 0.7158], ["O", 0.5497, 0.8476, 0.9139], ["O", 0.4763, 0.3249, 0.6984], ["O", 0.8274, 0.5156, 0.7028], ["O", 0.1983, 0.2279, 0.7346], ["Ti", 0.6313, 0.3612, 0.9209], ["O", 0.5644, 0.6378, 0.8875], ["Ti", 0.1105, 0.168, 0.8458], ["Be", 0.2706, 0.951, 0.7754], ["O", 0.9195, 0.1047, 0.8387], ["O", 0.6673, 0.8929, 0.8607], ["Be", 0.2522, 0.7091, 0.753], ["O", 0.1454, 0.5646, 0.8317], ["O", 0.5282, 0.5353, 0.9573], ["O", 0.5752, 0.5529, 0.7212], ["O", 0.0314, 0.9717, 0.7147], ["O", 0.7128, 0.0482, 0.8079], ["O", 0.8619, 0.0189, 0.9014], ["Be", 0.6415, 0.7149, 0.726], ["Be", 0.3758, 0.1695, 0.6876], ["O", 0.5803, 0.9694, 0.7522], ["O", 0.9558, 0.7857, 0.7609], ["O", 0.3947, 0.3086, 0.7841], ["Be", 0.4762, 0.0246, 0.8487], ["O", 0.8992, 0.6865, 0.6561], ["O", 0.019, 0.827, 0.9104], ["Ti", 0.3951, 0.5024, 0.8766], ["Be", 0.7415, 0.897, 0.6863], ["Be", 0.0838, 0.4844, 0.7344], ["O", 0.3245, 0.1264, 0.9598], ["O", 0.6298, 0.877, 0.9659], ["O", 0.5812, 0.2595, 0.7433]]}, "definitions": "The barrier for holes is the channel's valence edge less the insulator's, and that for electrons is the insulator's conduction edge less the channel's. By our own rule, the glass's valence edge passes over one filled level for every 20 anions, which in oxides usually puts it 0.2 to 0.7 eV under the highest, and with nitrogen can put it further. Its conduction edge passes over up to as many empty levels that are spread over fewer than ten atoms.", "run_times": ["r²SCAN and HSE06 on the channel's crystal (4 atoms): 11 s on 16 vCPUs (Intel Xeon).", "melt, quench and vibrations of the glass with PET-MAD, 6 runs (120 atoms): 2,439 to 3,404 s each on 4 vCPUs (AMD EPYC).", "r²SCAN relaxation of the glass in the DFT code, 6 runs (120 atoms): 126 to 853 s each on 16 vCPUs (AMD EPYC, Intel Xeon).", "levels of the glass in the DFT code, once with HSE06 and twice with dielectric-dependent PBE0, 6 runs (120 atoms): 189 to 798 s each on 16 vCPUs (AMD EPYC, Intel Xeon).", "melt and quench of the insulator on the channel with PET-MAD, 10 runs (309 atoms): 869 to 2,439 s each on 16 vCPUs (AMD EPYC, Intel Xeon).", "r²SCAN relaxation of the stack in the DFT code, 10 runs (399 atoms): 353 to 809 s each on 16 vCPUs (AMD EPYC, Intel Xeon)."]}